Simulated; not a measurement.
{"material": "amorphous SiO₂/largely crystalline HfO₂ with an oxide layer of 75% Ti and 25% V", "family": "dipole layers between amorphous silica and largely crystalline hafnia", "design": {"dopant": "V", "codopant": "Ti", "share": 75}, "added_cations_1e14_per_cm2": {"Ti": 5.44, "V": 1.81}, "method": "Learned potentials made this structure. NEP89 quenched the two films, and PET-MAD relaxed them, and then, with every mass set to 25 u, melted the middle of the stack at 5000 K, held it at 3200 K for 4.5 ps, cooled it to 1400 K in 9 ps and then to 100 K, and relaxed it. r²SCAN at 500 eV (PAW, Γ point, dipole correction) then relaxed it for up to 12 steps, towards 0.12 eV/Å. Atoms tagged 0 stayed where the potentials put them, and those tagged 2 moved as one body. The undoped stacks' and crystalline oxides' values were calculated beforehand in the DFT code, with the same PAW files. A threshold shift is the vacuum step of a blank, which is the same stack with a layer of HfO₂, less this stack's.", "check_against_measurements": "This method missed its check: for six elements, differences between mean shifts were 0.32 V off, where 0.25 was allowed and predicting no change gives 0.44. That supports a large change's direction, and not its size. The other quantities are unchecked. Measured with Ti alone, in other stacks: about +0.25 V for 1 nm of its oxide (Maeng et al., Applied Physics Letters 96, 082905, 2010). No measured shift was compared for V.", "limits": "There is no silicon channel, gate metal or fixed charge, and the layer was put at the interface by hand. The potentials have no explicit long-range electrostatics. PET-MAD's energies favour large dipoles more than r²SCAN's do, so it probably exaggerates differences between layers. The slab's free faces can set its gap. The melt's height is fixed by an assumed volume for each oxide, which the added thickness mostly repeats.", "note": "This is one small glass. Its step scatters from glass to glass by 0.6 to 1.2 V, depending on the layer, so only the mean of many is a prediction. A state's shares are as the DFT code divides it among the atoms, and another division would give other shares.", "zero_of_the_shifts": "The blank only adds HfO₂ to HfO₂, which should shift nothing, yet its vacuum step lies 0.26 ± 0.05 V from that of the stack with no layer, for an unknown cause. So the zero of these shifts is unsure by about that much, and those from the blank were mostly more negative than the measured ones. This layer's mean shift is negative from the blank and positive from the stack with no layer, so the calculation doesn't show which way it moves a threshold.", "threshold_shift_of_all_cells_V": {"mean": -0.18, "standard_error": 0.066, "cells": 126, "mean_from_the_stack_with_no_layer": 0.095}, "r2SCAN": {"vacuum_step_hafnia_less_silica_eV": -1.364, "slab_gap_eV": 3.021, "highest_filled_state_shares": {"Si": 0.0, "O": 0.95, "Hf": 0.05, "Ti": 0.0, "V": 0.0}, "lowest_empty_state_shares": {"Si": 0.02, "O": 0.27, "Hf": 0.0, "Ti": 0.01, "V": 0.7}, "threshold_shift_V": -0.263, "largest_force_left_eV_per_angstrom": 0.048, "dopants": {"Ti": {"effective_coordination_number": 4.11, "oxygen_bond_angstrom": 1.84, "share_of_its_oxygens_on_Si": 0.29, "share_of_its_oxygens_on_Hf": 0.38}, "V": {"effective_coordination_number": 3.87, "oxygen_bond_angstrom": 1.699, "share_of_its_oxygens_on_Si": 0.5, "share_of_its_oxygens_on_Hf": 0.12}}, "Si_O_Si_bridges": 43, "oxygens_on_one_Si": 10, "O_O_bonds": 0}, "structure_from_the_learned_potentials": {"cell_angstrom": [10.5, 10.5, 29.0], "elements": "Si Si O O Si O O Si O Si Si Si O O O O Si Si O O O O Si O O O O O Si O Si O O O O O Si O Si O Si O O O O O O O O O Si O Si Si Si Si O Si O O O O O Si Si O O O O O O Si O O O O O O Hf O O O O O Hf O O Hf O Hf O O Hf O O O Hf Hf O Hf Hf O O Hf O O O O Hf Hf O Hf Hf Hf O O O O Hf O O O O O O O Hf O Hf Hf O O Hf O O O O Hf Hf Hf O Hf O O O Ti Ti V Ti O Ti O Ti O O O O O O Ti O O O O O O O V O", "tags": "1001111011100101110100101010010110101001110001111110100011100001001110101122122121122222211111211212222112122221212111122211111121222121212111221111111111111111111111111", "positions_angstrom": [[5.674, 4.562, 13.92], [10.06, 7.42, 6.198], [2.42, 7.739, 7.336], [3.693, 8.108, 9.651], [9.296, 8.556, 13.181], [0.581, 3.717, 9.215], [6.33, 5.509, 10.162], [6.4, 3.985, 6.744], [5.606, 10.399, 10.552], [2.348, 1.095, 11.993], [8.308, 2.188, 11.324], [7.18, 6.887, 5.892], [9.618, 8.591, 7.25], [3.914, 0.858, 12.328], [2.889, 2.609, 8.26], [0.64, 9.211, 9.588], [0.511, 3.274, 12.278], [7.559, 4.632, 9.537], [6.654, 5.325, 5.802], [0.353, 4.732, 11.606], [2.307, 5.9, 5.541], [6.117, 7.909, 5.161], [4.984, 5.038, 10.981], [0.992, 3.598, 6.734], [4.179, 4.133, 9.907], [8.722, 7.001, 5.332], [0.642, 6.566, 9.843], [6.251, 1.048, 8.308], [8.091, 9.01, 7.614], [5.264, 4.255, 12.369], [3.432, 8.661, 8.187], [2.062, 0.654, 10.471], [1.413, 0.281, 13.03], [0.709, 1.144, 8.182], [7.566, 3.337, 10.5], [4.889, 4.062, 7.314], [0.055, 5.053, 10.032], [2.571, 5.163, 8.015], [4.986, 8.916, 5.786], [9.032, 10.205, 13.237], [1.497, 0.018, 9.112], [9.815, 8.123, 11.684], [0.806, 8.001, 5.294], [0.138, 6.085, 6.959], [6.625, 2.439, 6.163], [2.425, 2.435, 15.545], [8.034, 0.88, 10.445], [7.297, 4.233, 13.969], [9.89, 2.342, 11.549], [8.989, 5.322, 9.728], [3.486, 7.746, 11.203], [2.778, 10.134, 8.179], [0.585, 7.972, 10.672], [1.266, 2.675, 8.069], [3.678, 4.028, 8.38], [6.469, 0.862, 6.683], [4.029, 6.262, 11.412], [4.992, 10.2, 12.033], [7.626, 2.035, 12.8], [7.447, 4.266, 7.944], [7.717, 10.283, 6.627], [4.834, 8.659, 7.392], [3.55, 8.438, 5.099], [6.851, 0.208, 9.586], [1.484, 5.181, 6.789], [7.299, 7.582, 7.377], [1.992, 2.671, 12.046], [7.643, 9.386, 9.099], [7.887, 7.912, 13.621], [5.354, 0.035, 5.758], [4.353, 8.731, 12.135], [2.321, 7.546, 5.722], [2.763, 9.636, 18.094], [7.821, 2.558, 18.348], [3.678, 4.374, 23.85], [6.124, 7.868, 23.897], [7.822, 0.852, 20.223], [6.443, 6.116, 22.085], [7.56, 0.868, 22.365], [10.392, 7.83, 19.948], [3.723, 6.113, 21.889], [2.509, 9.792, 15.415], [2.618, 7.976, 20.184], [8.977, 9.616, 21.888], [7.561, 4.367, 22.371], [8.931, 7.868, 23.846], [3.677, 0.869, 23.84], [2.312, 7.865, 22.367], [6.119, 0.864, 23.89], [1.379, 4.347, 18.526], [5.151, 0.874, 19.87], [0.206, 9.642, 18.258], [9.225, 9.589, 19.767], [7.886, 6.103, 18.419], [8.925, 0.87, 23.842], [2.788, 2.704, 18.095], [1.369, 7.902, 18.49], [10.225, 6.116, 23.474], [7.864, 7.897, 20.213], [2.312, 4.367, 22.371], [4.977, 9.614, 23.469], [6.442, 2.618, 22.083], [1.197, 9.617, 22.087], [6.611, 4.409, 18.569], [0.245, 2.556, 18.164], [6.122, 4.363, 23.901], [1.138, 4.528, 16.389], [8.971, 2.621, 21.889], [4.974, 6.115, 23.477], [2.309, 0.868, 22.369], [3.722, 2.624, 21.89], [9.24, 6.125, 19.825], [7.564, 7.866, 22.37], [4.016, 2.652, 19.746], [1.193, 6.116, 22.08], [10.361, 0.873, 20.017], [5.387, 6.095, 18.245], [5.147, 7.913, 19.939], [9.244, 2.616, 19.763], [8.929, 4.374, 23.847], [3.725, 9.614, 21.884], [1.192, 2.617, 22.08], [2.577, 0.883, 20.139], [7.484, 0.793, 15.313], [2.593, 4.251, 20.215], [10.382, 4.372, 19.922], [1.272, 0.835, 18.552], [4.985, 8.774, 15.227], [10.224, 9.616, 23.476], [4.038, 6.135, 19.767], [0.874, 7.864, 23.897], [0.868, 0.868, 23.898], [4.974, 2.617, 23.476], [5.128, 4.339, 20.035], [0.872, 4.364, 23.897], [7.864, 4.328, 20.25], [3.681, 7.867, 23.839], [4.027, 9.592, 19.741], [10.223, 2.617, 23.474], [6.649, 7.802, 18.419], [5.559, 6.137, 14.273], [6.651, 0.866, 18.505], [6.448, 9.615, 22.077], [8.971, 6.118, 21.888], [0.014, 8.454, 14.251], [6.408, 7.675, 14.792], [0.594, 2.724, 15.546], [8.209, 4.442, 15.441], [0.959, 10.048, 14.634], [4.661, 0.962, 16.149], [4.08, 9.762, 16.366], [7.004, 7.634, 16.417], [4.042, 2.641, 16.302], [4.844, 3.663, 15.003], [0.284, 0.903, 15.714], [9.191, 5.895, 15.387], [6.152, 10.225, 13.162], [5.316, 9.574, 17.988], [2.565, 6.092, 18.416], [0.309, 6.163, 16.241], [9.204, 3.197, 15.926], [1.31, 7.588, 16.46], [5.316, 2.73, 18.011], [0.275, 3.314, 13.868], [0.035, 6.122, 18.085], [1.936, 7.974, 11.586], [7.828, 9.674, 18.305], [7.582, 0.563, 13.735], [6.985, 4.54, 16.544]]}, "structure_after_r2SCAN": {"cell_angstrom": [10.5, 10.5, 29.0], "elements": "Si Si O O Si O O Si O Si Si Si O O O O Si Si O O O O Si O O O O O Si O Si O O O O O Si O Si O Si O O O O O O O O O Si O Si Si Si Si O Si O O O O O Si Si O O O O O O Si O O O O O O Hf O O O O O Hf O O Hf O Hf O O Hf O O O Hf Hf O Hf Hf O O Hf O O O O Hf Hf O Hf Hf Hf O O O O Hf O O O O O O O Hf O Hf Hf O O Hf O O O O Hf Hf Hf O Hf O O O Ti Ti V Ti O Ti O Ti O O O O O O Ti O O O O O O O V O", "tags": "1001111011100101110100101010010110101001110001111110100011100001001110101122122121122222211111211212222112122221212111122211111121222121212111221111111111111111111111111", "positions_angstrom": [[5.962, 4.513, 13.755], [10.06, 7.42, 6.198], [2.42, 7.739, 7.336], [3.724, 8.115, 9.646], [9.342, 8.608, 13.089], [0.576, 3.724, 9.208], [6.356, 5.587, 10.07], [6.4, 3.985, 6.744], [5.743, 10.467, 10.634], [2.398, 1.181, 11.925], [8.351, 2.248, 11.3], [7.18, 6.887, 5.892], [9.618, 8.591, 7.25], [3.954, 0.93, 12.292], [2.889, 2.609, 8.26], [0.673, 9.22, 9.568], [0.572, 3.345, 12.235], [7.606, 4.707, 9.504], [6.654, 5.325, 5.802], [0.335, 4.791, 11.559], [2.307, 5.9, 5.541], [6.117, 7.909, 5.161], [5.048, 5.085, 10.922], [0.992, 3.598, 6.734], [4.198, 4.173, 9.892], [8.722, 7.001, 5.332], [0.723, 6.585, 9.79], [6.251, 1.048, 8.308], [8.091, 9.01, 7.614], [5.436, 4.244, 12.241], [3.432, 8.661, 8.187], [2.111, 0.665, 10.436], [1.436, 0.401, 12.964], [0.709, 1.144, 8.182], [7.671, 3.463, 10.526], [4.889, 4.062, 7.314], [0.076, 5.1, 9.978], [2.571, 5.163, 8.015], [4.986, 8.916, 5.786], [8.931, 10.228, 13.107], [1.509, 0.03, 9.1], [9.876, 8.144, 11.618], [0.806, 8.001, 5.294], [0.138, 6.085, 6.959], [6.625, 2.439, 6.163], [2.671, 2.431, 15.391], [8.135, 1.004, 10.315], [7.611, 4.313, 13.727], [9.915, 2.375, 11.631], [9.031, 5.424, 9.625], [3.541, 7.772, 11.205], [2.778, 10.134, 8.179], [0.652, 7.977, 10.634], [1.266, 2.675, 8.069], [3.678, 4.028, 8.38], [6.469, 0.862, 6.683], [4.115, 6.298, 11.431], [5.035, 10.26, 12.065], [7.556, 2.024, 12.716], [7.447, 4.266, 7.944], [7.717, 10.283, 6.627], [4.834, 8.659, 7.392], [3.55, 8.438, 5.099], [6.918, 0.254, 9.581], [1.484, 5.181, 6.789], [7.299, 7.582, 7.377], [2.041, 2.755, 11.902], [7.668, 9.403, 9.103], [7.955, 7.886, 13.451], [5.354, 0.035, 5.758], [4.387, 8.792, 12.116], [2.321, 7.546, 5.722], [3.1, 9.648, 17.877], [8.146, 2.612, 18.101], [4.08, 4.409, 23.604], [6.525, 7.903, 23.652], [8.208, 0.891, 19.948], [6.844, 6.152, 21.84], [7.961, 0.904, 22.12], [10.759, 7.865, 19.722], [4.124, 6.148, 21.644], [2.722, 9.885, 15.235], [2.995, 8.008, 19.944], [9.378, 9.651, 21.643], [7.962, 4.403, 22.126], [9.332, 7.904, 23.601], [4.078, 0.904, 23.595], [2.713, 7.901, 22.122], [6.52, 0.899, 23.645], [1.743, 4.392, 18.319], [5.542, 0.917, 19.591], [0.566, 9.685, 18.035], [9.589, 9.637, 19.52], [8.232, 6.141, 18.177], [9.326, 0.906, 23.596], [3.112, 2.702, 17.899], [1.713, 7.928, 18.273], [10.626, 6.151, 23.229], [8.245, 7.937, 19.97], [2.713, 4.403, 22.126], [5.378, 9.649, 23.224], [6.843, 2.654, 21.838], [1.598, 9.652, 21.842], [6.956, 4.453, 18.314], [0.578, 2.606, 17.882], [6.524, 4.398, 23.656], [1.513, 4.577, 16.207], [9.372, 2.657, 21.644], [5.375, 6.15, 23.232], [2.71, 0.903, 22.124], [4.123, 2.659, 21.645], [9.594, 6.161, 19.579], [7.965, 7.901, 22.125], [4.398, 2.679, 19.507], [1.594, 6.151, 21.835], [10.741, 0.94, 19.779], [5.727, 6.144, 18.014], [5.524, 7.95, 19.734], [9.583, 2.66, 19.507], [9.33, 4.409, 23.602], [4.126, 9.649, 21.639], [1.593, 2.652, 21.834], [2.962, 0.901, 19.9], [7.611, 0.864, 15.341], [2.98, 4.294, 19.976], [10.75, 4.401, 19.692], [1.622, 0.885, 18.328], [5.062, 8.603, 15.128], [10.625, 9.651, 23.231], [4.401, 6.172, 19.53], [1.275, 7.899, 23.652], [1.269, 0.903, 23.653], [5.375, 2.652, 23.23], [5.507, 4.37, 19.792], [1.273, 4.399, 23.652], [8.238, 4.368, 19.997], [4.082, 7.902, 23.594], [4.411, 9.631, 19.51], [10.624, 2.652, 23.228], [6.993, 7.845, 18.201], [5.73, 6.049, 14.182], [7.019, 0.888, 18.191], [6.849, 9.65, 21.832], [9.372, 6.154, 21.643], [0.054, 8.592, 14.167], [6.54, 7.615, 14.651], [0.849, 2.77, 15.488], [8.527, 4.534, 15.215], [1.113, 10.105, 14.561], [4.901, 0.927, 15.974], [4.279, 9.741, 16.206], [7.299, 7.685, 16.201], [4.326, 2.607, 16.113], [5.216, 3.517, 14.8], [0.484, 0.95, 15.642], [9.528, 5.974, 15.163], [6.115, 10.278, 13.285], [5.656, 9.592, 17.76], [2.913, 6.131, 18.189], [0.649, 6.189, 16.021], [9.444, 3.28, 15.81], [1.633, 7.628, 16.224], [5.632, 2.788, 17.738], [0.483, 3.434, 13.829], [0.386, 6.158, 17.868], [1.984, 7.973, 11.577], [8.191, 9.702, 18.057], [7.582, 0.618, 13.742], [7.272, 4.672, 16.278]]}, "run_times": ["melt and quench of 2 cells with the learned potential PET-MAD, 64 runs (169 atoms): 1,965 to 6,290 s each on 4 vCPUs (AMD EPYC, Intel Xeon).", "r²SCAN relaxation, 128 runs (169 atoms): 113 to 1,026 s each on 16 vCPUs (AMD EPYC, Intel Xeon).", "HSE06 single point, 4 runs (169 atoms): 698 to 1,092 s each on 16 vCPUs (AMD EPYC, Intel Xeon)."]}